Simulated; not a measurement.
{"formula": "BeO", "crystal": "BeO", "space_group": "P6_3mc", "property": "how much a point defect lowers the lattice thermal conductivity", "of": {"defect": "N on O's site", "site": "2b (0.3333, 0.6667, 0.3779)", "charge": -1, "unpaired_electrons": 0, "guest's_distance_from_that_site_in_r²SCAN_Å": 0.01, "masses_amu": {"N": 14.0, "O": 16.0}, "1e20_per_cm3_as_percent_of_the_atoms": 0.069}, "series": ["Defects on O's site in BeO, at a charge of −1, as scatterers of heat", "N on O's site in BeO, at each charge, as a scatterer of heat", "N on O's site in different crystals, at a charge of −1, as a scatterer of heat"], "method": {"programs": "VASP 6.6.1 for the forces, phono3py 4.13 for three-phonon scattering and the Boltzmann equation, FourPhonon 1.3 for four-phonon scattering, and our own scripts for the sum over the three lowest branches, isotope scattering (by Tamura's formula), relaxations, force constants and T-matrix", "steps": ["The defect's spin and starting structure were taken from a separate search of ours in VASP, among several structures. By that search's energies in r²SCAN, set against HSE06's band edges, this is its stable charge for Fermi levels from 2.84 to 9.56 eV above the valence-band top, in a gap of 9.56 eV.", "It was relaxed in r²SCAN in supercells of 72 and 192 sites, and from r²SCAN's structure in HSE06 and in PBEsol in 72, each at that method's own lattice constants, in a uniform background charge. Since one k-point can distort a defect in the small supercell, r²SCAN relaxed it there with 3 symmetric ones, and the force that one alone then leaves was taken out of the other two methods' relaxations. Its distances and stretching constants are given for the large supercell in r²SCAN, and for the small one in the other two.", "In each of those, force constants were calculated for the guest and its first neighbours, and for any far-moved or spin-bearing atoms and their neighbours, by moves of ±0.02 Å, with symmetry used for equivalent atoms. In r²SCAN's small supercell that was done for the nearest 18 atoms, out to about the second neighbours, and every method takes the outer ones' part from there. HSE06 and PBEsol take the change from the small supercell to the large one from r²SCAN. Further out, to about 7 Å, the change in the force constants comes from the defect's strain and the pure crystal's third-order constants.", "Each phonon's rate of scattering is the T-matrix's, which holds to all orders for one defect in an endless crystal (after Mingo and others, 2010). It's averaged over the defect's orientations, multiplied by the concentration, and added to the phonon's other rates. A rate that is given for a frequency is a weighted mean over the phonons within about 12% of it, each scaled to it as the fourth power (or within about 20% and as the square, for the pure crystal's). So near a sharp resonance it can be far from the rate at that very frequency. Mass and bonds interfere, so their separate parts don't add up to the whole. A resonance here is a frequency at which one scattering channel's phase shift rises through an odd multiple of π/2, where that channel scatters as strongly as it can. It may be sharp or very broad, and is counted only if the shift goes on by at least 0.1π before it falls back. The shifts are found with the crystal's spectrum smoothed over about 0.2% of its highest frequency, so a resonance that needs a sharper feature of that spectrum, such as a flat band's edge, isn't counted. In 200 tests on coarser grids of frequencies and wavevectors, 96% gave the same result within 3%. In the others the lowest resonance moved by up to 60%, or was found on only one grid.", "The pure crystal was relaxed in each method, at 0 K and with no thermal expansion. HSE06's was relaxed in r²SCAN with the hybrid's change in the forces and stress added, as found in a supercell of 72 atoms.", "Its harmonic force constants come from moving each atom by ±0.02 Å, in r²SCAN in a supercell of 192 atoms. HSE06's and PBEsol's are those, plus the method's own difference from r²SCAN in 72 atoms. Each supercell has one k-point, away from Γ, and a cutoff of 420 eV. The dipoles' long-range part has VASP's Born charges in PBEsol, and the electronic permittivity in r²SCAN from our DFT code. It's multiplied by 0.97 in HSE06 and 0.87 in PBEsol, as fitted to their distant force constants.", "Its third- and fourth-order constants were fitted to the forces in small, randomly shaken supercells, in r²SCAN and in PBEsol. HSE06 has no fit of its own. It takes r²SCAN's, with the third order multiplied by 1.06, the ratio of the two methods' cubic forces in one shaken supercell.", "The conductivity is the lattice's alone, with three-phonon, four-phonon and natural isotope scattering, and is a mean over directions unless one is named. Relaxation times were summed over a mesh of 10,625 wavevectors, except in the three lowest branches, which our own script summed over 6,000 distinct ones that crowd towards Γ. There the three- and four-phonon rates are interpolated, with the three-phonon ones near Γ calculated on meshes two and four times as fine. For longer waves than were calculated, both are taken to fall as the square of the frequency. What the full solution of the Boltzmann equation adds to the relaxation times' result was taken from a mesh of 2,025 wavevectors, and the tunnelling between branches was added."], "known_error": "This method missed our pass mark against measurements at 300 K. For 11 impurities that give few free carriers, r²SCAN's added thermal resistivity is typically off by a factor of 1.6, either way, where the mark was 1.5. The worst three are off by 2.5 to 3, and the conductivity itself typically by 22%. Of 21 pairs of their samples that differ clearly, 15 are in the right order. A twelfth impurity gave no result. No oxide is in that check. It's much worse for dopants that give free carriers. For five in Si, 3C-SiC and GaN, the measured added resistivity is typically four times r²SCAN's, and can be far more, probably because the carriers' own scattering is left out. So these values aren't those of a crystal with that many free carriers. The change in the force constants is cut off beyond the nearest atoms, in every method alike. Against r²SCAN's own forces for a frozen sound wave, on ten dopants, that put the bonds' part of the scattering off by about 10% in the middle of the acoustic band, and by a typical factor of 1.5 (2.7 at worst) at the lowest frequencies tested, either way. Against published calculations of 12 defects, r²SCAN's added resistivity is within 40% for nine. For three shallow dopants it's about two to four times smaller than theirs, which we haven't explained."}, "results": {"r²SCAN": {"mean_conductivity_at_300_K_without_free_carriers_W_per_m_K": {"pure": 348, "1e17 per cm³": 348, "1e18 per cm³": 347, "1e19 per cm³": 340, "1e20 per cm³": 293, "1e21 per cm³": 171}, "defects_per_cm3_that_lower_it_by": {"a tenth": 5.5e+19, "half": 9.4e+20}, "with_1e20_defects_per_cm3": {"fall_at_300_K_percent": 16, "added_thermal_resistivity_at_300_K_m_K_per_kW": 0.54, "conductivity_at_300_K_with_part_of_the_scattering_W_per_m_K": {"the change of mass alone": 344, "the change of the bonds alone": 290}, "other_conductivities_W_per_m_K": {"across c, at 300 K": {"pure": 346, "with_defects": 293}, "along c, at 300 K": {"pure": 353, "with_defects": 291}, "at 200 K": {"pure": 692, "with_defects": 532}, "at 400 K": {"pure": 228, "with_defects": 203}, "at 600 K": {"pure": 131, "with_defects": 123}, "with boundaries that limit free paths to 20 nm, at 300 K": {"pure": 55.0, "with_defects": 51.7}, "with boundaries that limit free paths to 100 nm, at 300 K": {"pure": 155, "with_defects": 136}, "with boundaries that limit free paths to 1000 nm, at 300 K": {"pure": 291, "with_defects": 244}}, "below_which_half_of_the_heat_is_carried_by_relaxation_times_at_300_K": {"frequency_THz": {"pure": 11}, "free_path_nm": {"pure": 87}}, "mean_scattering_rates_of_phonons_at_300_K_per_ns": {"3 THz": {"by_the_defects": 0.026, "by_their_mass_alone": 0.0023, "by_their_bonds_alone": 0.026, "in_the_pure_crystal": 11}, "4 THz": {"by_the_defects": 0.11, "by_their_mass_alone": 0.0073, "by_their_bonds_alone": 0.11, "in_the_pure_crystal": 22}, "6 THz": {"by_the_defects": 0.74, "by_their_mass_alone": 0.039, "by_their_bonds_alone": 0.8, "in_the_pure_crystal": 56}, "8 THz": {"by_the_defects": 2.6, "by_their_mass_alone": 0.14, "by_their_bonds_alone": 3.0, "in_the_pure_crystal": 85}, "12 THz": {"by_the_defects": 22, "by_their_mass_alone": 1.2, "by_their_bonds_alone": 25, "in_the_pure_crystal": 73}, "16 THz": {"by_the_defects": 28, "by_their_mass_alone": 1.8, "by_their_bonds_alone": 29, "in_the_pure_crystal": 89}}}, "lowest_resonance": {"frequency_THz": 17}, "the_guest's_neighbours": [{"to": "3 Be", "distance_Å": 1.59, "stretching_constant_eV_per_Å2": 12.6}, {"to": "1 Be", "distance_Å": 1.6, "stretching_constant_eV_per_Å2": 11.7}], "O's_neighbours_in_the_pure_crystal": [{"to": "3 Be", "distance_Å": 1.64, "stretching_constant_eV_per_Å2": 5.0}, {"to": "1 Be", "distance_Å": 1.65, "stretching_constant_eV_per_Å2": 4.6}], "principal_stiffnesses_against_moving_that_atom_alone_eV_per_Å2": {"N": [29.6, 30.6, 30.6], "O in the pure crystal": [20.6, 20.6, 20.6]}}, "HSE06": {"mean_conductivity_at_300_K_without_free_carriers_W_per_m_K": {"pure": 377, "1e17 per cm³": 377, "1e18 per cm³": 377, "1e19 per cm³": 370, "1e20 per cm³": 320, "1e21 per cm³": 187}, "defects_per_cm3_that_lower_it_by": {"a tenth": 5.9e+19, "half": 9.7e+20}, "with_1e20_defects_per_cm3": {"fall_at_300_K_percent": 15, "added_thermal_resistivity_at_300_K_m_K_per_kW": 0.47, "conductivity_at_300_K_with_part_of_the_scattering_W_per_m_K": {"the change of mass alone": 372, "the change of the bonds alone": 317}, "other_conductivities_W_per_m_K": {"across c, at 300 K": {"pure": 374, "with_defects": 320}, "along c, at 300 K": {"pure": 385, "with_defects": 320}, "at 200 K": {"pure": 749, "with_defects": 585}, "at 400 K": {"pure": 249, "with_defects": 222}, "at 600 K": {"pure": 146, "with_defects": 136}, "with boundaries that limit free paths to 20 nm, at 300 K": {"pure": 56.8, "with_defects": 53.6}, "with boundaries that limit free paths to 100 nm, at 300 K": {"pure": 162, "with_defects": 144}, "with boundaries that limit free paths to 1000 nm, at 300 K": {"pure": 312, "with_defects": 264}}, "below_which_half_of_the_heat_is_carried_by_relaxation_times_at_300_K": {"frequency_THz": {"pure": 11}, "free_path_nm": {"pure": 92}}, "mean_scattering_rates_of_phonons_at_300_K_per_ns": {"3 THz": {"by_the_defects": 0.027, "by_their_mass_alone": 0.0022, "by_their_bonds_alone": 0.027, "in_the_pure_crystal": 12}, "4 THz": {"by_the_defects": 0.11, "by_their_mass_alone": 0.0071, "by_their_bonds_alone": 0.11, "in_the_pure_crystal": 22}, "6 THz": {"by_the_defects": 0.75, "by_their_mass_alone": 0.038, "by_their_bonds_alone": 0.81, "in_the_pure_crystal": 51}, "8 THz": {"by_the_defects": 2.6, "by_their_mass_alone": 0.13, "by_their_bonds_alone": 3.1, "in_the_pure_crystal": 75}, "12 THz": {"by_the_defects": 23, "by_their_mass_alone": 1.2, "by_their_bonds_alone": 26, "in_the_pure_crystal": 73}, "16 THz": {"by_the_defects": 21, "by_their_mass_alone": 1.8, "by_their_bonds_alone": 21, "in_the_pure_crystal": 85}}}, "lowest_resonance": {"frequency_THz": 18}, "the_guest's_neighbours": [{"to": "3 Be", "distance_Å": 1.59, "stretching_constant_eV_per_Å2": 13.0}, {"to": "1 Be", "distance_Å": 1.6, "stretching_constant_eV_per_Å2": 11.9}], "O's_neighbours_in_the_pure_crystal": [{"to": "3 Be", "distance_Å": 1.64, "stretching_constant_eV_per_Å2": 5.5}, {"to": "1 Be", "distance_Å": 1.65, "stretching_constant_eV_per_Å2": 5.1}], "principal_stiffnesses_against_moving_that_atom_alone_eV_per_Å2": {"N": [29.9, 31.1, 31.1], "O in the pure crystal": [21.4, 21.4, 21.4]}}, "PBEsol": {"mean_conductivity_at_300_K_without_free_carriers_W_per_m_K": {"pure": 366, "1e17 per cm³": 366, "1e18 per cm³": 366, "1e19 per cm³": 360, "1e20 per cm³": 315, "1e21 per cm³": 187}, "defects_per_cm3_that_lower_it_by": {"a tenth": 6.6e+19, "half": "over 1e21"}, "with_1e20_defects_per_cm3": {"fall_at_300_K_percent": 14, "added_thermal_resistivity_at_300_K_m_K_per_kW": 0.44, "conductivity_at_300_K_with_part_of_the_scattering_W_per_m_K": {"the change of mass alone": 362, "the change of the bonds alone": 312}, "other_conductivities_W_per_m_K": {"across c, at 300 K": {"pure": 362, "with_defects": 315}, "along c, at 300 K": {"pure": 376, "with_defects": 317}, "at 200 K": {"pure": 738, "with_defects": 584}, "at 400 K": {"pure": 241, "with_defects": 217}, "at 600 K": {"pure": 140, "with_defects": 132}, "with boundaries that limit free paths to 20 nm, at 300 K": {"pure": 55.7, "with_defects": 52.7}, "with boundaries that limit free paths to 100 nm, at 300 K": {"pure": 158, "with_defects": 140}, "with boundaries that limit free paths to 1000 nm, at 300 K": {"pure": 301, "with_defects": 257}}, "below_which_half_of_the_heat_is_carried_by_relaxation_times_at_300_K": {"frequency_THz": {"pure": 10}, "free_path_nm": {"pure": 91}}, "mean_scattering_rates_of_phonons_at_300_K_per_ns": {"3 THz": {"by_the_defects": 0.034, "by_their_mass_alone": 0.0025, "by_their_bonds_alone": 0.034, "in_the_pure_crystal": 12}, "4 THz": {"by_the_defects": 0.14, "by_their_mass_alone": 0.0081, "by_their_bonds_alone": 0.14, "in_the_pure_crystal": 22}, "6 THz": {"by_the_defects": 0.9, "by_their_mass_alone": 0.043, "by_their_bonds_alone": 0.98, "in_the_pure_crystal": 49}, "8 THz": {"by_the_defects": 3.2, "by_their_mass_alone": 0.16, "by_their_bonds_alone": 3.9, "in_the_pure_crystal": 70}, "12 THz": {"by_the_defects": 21, "by_their_mass_alone": 1.3, "by_their_bonds_alone": 23, "in_the_pure_crystal": 74}, "16 THz": {"by_the_defects": 22, "by_their_mass_alone": 1.8, "by_their_bonds_alone": 22, "in_the_pure_crystal": 94}}}, "lowest_resonance": {"frequency_THz": 18}, "the_guest's_neighbours": [{"to": "3 Be", "distance_Å": 1.6, "stretching_constant_eV_per_Å2": 12.6}, {"to": "1 Be", "distance_Å": 1.61, "stretching_constant_eV_per_Å2": 11.6}], "O's_neighbours_in_the_pure_crystal": [{"to": "3 Be", "distance_Å": 1.65, "stretching_constant_eV_per_Å2": 5.6}, {"to": "1 Be", "distance_Å": 1.65, "stretching_constant_eV_per_Å2": 5.1}], "principal_stiffnesses_against_moving_that_atom_alone_eV_per_Å2": {"N": [28.1, 29.2, 29.2], "O in the pure crystal": [20.1, 20.1, 20.2]}}}, "agreement": "At 300 K, 1e20 of these defects per cm³ lower the mean conductivity by 16% in r²SCAN, 15% in HSE06 and 14% in PBEsol. So the methods roughly agree on the added resistivity, whose largest value is 1.23 times the smallest. Beside that of the O that it replaces, the guest's mean stiffness is 47% higher in r²SCAN, 43% higher in HSE06 and 43% higher in PBEsol. In every method the change of the bonds alone scatters more than that of mass. The lowest resonance is at 17 THz in r²SCAN, 18 THz in HSE06 and 18 THz in PBEsol.", "structure": {"host": {"cell_in_Å": {"r²SCAN": {"a": 2.693, "c": 4.374}, "HSE06": {"a": 2.684, "c": 4.36}, "PBEsol": {"a": 2.694, "c": 4.376}}, "sites_in_r²SCAN": [["Be", "2b", 0.3333, 0.6667, 0.0001], ["O", "2b", 0.3333, 0.6667, 0.3779]], "starting_structure": "a measured one from the Crystallography Open Database"}, "the_guest's_place_in_r²SCAN_as_fractions_of_the_cell": [0.333, 0.667, 0.381], "nearby_atoms_in_r²SCAN_in_Å_from_the_guest_with_x_along_a_and_y_in_the_plane_of_a_and_b": [["N", 0.0, 0.0, 0.0], ["Be", 1.31, -0.75, 0.51], ["Be", 0.0, 1.51, 0.51], ["Be", -1.3, -0.75, 0.51], ["Be", 0.0, 0.0, -1.6], ["Be", 0.0, 0.0, 2.66], ["O", 1.37, -0.79, 2.21], ["O", 0.0, 1.58, 2.21], ["O", -1.37, -0.79, 2.21], ["O", 1.36, -0.79, -2.23], ["O", -1.36, 2.36, -0.01], ["O", 0.0, 1.58, -2.23], ["O", 1.36, -2.36, -0.01], ["O", 2.73, 0.0, -0.01], ["O", 1.36, 2.36, -0.01], ["O", -2.73, 0.0, -0.01], ["O", -1.36, -0.79, -2.23], ["O", -1.36, -2.36, -0.01]]}, "notes": {"on all the methods": ["These values are for this defect alone, spread at random, with no clusters or precipitates. The higher concentrations may be far more than the crystal can dissolve.", "A charged defect comes with free carriers or with other defects that balance its charge, and their own scattering is left out, as is any heat that carriers conduct. For a shallow dopant, the free carriers can scatter more than the dopant does.", "The charge's pull on the ions is included only within the supercell. In 16 tests in r²SCAN, carrying it on to 11 Å by Coulomb's law typically raised the added resistivity by about 10% (from −4 to +21%), so it's probably a little low here, unless other charges screen that pull. The rates at the lowest frequencies typically rose by half, and at most nearly threefold, while some others fell. In 56 more tests it moved the lowest resonance by over 10% in about a tenth, and at most by a factor of two.", "Spin–orbit coupling is left out.", "In r²SCAN, the added resistivity at 1e20 per cm³ changes by 0.79% without the finest mesh of wavevectors, by relaxation times, and by 18% if the second neighbours' own force constants come from the strain alone. So the change in the bonds reaches far, and some of it probably lies beyond the atoms that were moved.", "The pure crystal's own force constants and scattering rates were calculated once beforehand, in 112 core-hours, which the runs below leave out.", "VASP prints its BRMIX warning once in a charged cell's first, rough run, since that starts from neutral atoms' density. That one is harmless."]}, "run_times": ["r²SCAN relaxation in VASP (72 atoms): 259 s on 32 vCPUs (AMD EPYC).", "r²SCAN relaxation in VASP, 2 runs (72 to 192 atoms): 104 to 753 s each on 16 vCPUs (AMD EPYC, Intel Xeon).", "r²SCAN force constants in VASP, 3 runs (72 to 192 atoms): 1,136 to 1,829 s each on 16 vCPUs (AMD EPYC, Intel Xeon).", "the change in the force constants, and the supercell's stability, 4 runs: 1 to 3 s each on 4 vCPUs (AMD EPYC, Intel Xeon).", "the T-matrix, and the Boltzmann equation in phono3py, 3 runs: 185 to 269 s each on 16 vCPUs (AMD EPYC).", "the scattering's phase shifts, for any resonances, 3 runs: 73 to 91 s each on 16 vCPUs (AMD EPYC, Intel Xeon).", "HSE06 relaxation in VASP (72 atoms): 179 s on 16 vCPUs (AMD EPYC).", "HSE06 force constants in VASP (72 atoms): 847 s on 16 vCPUs (Intel Xeon).", "PBEsol relaxation in VASP (72 atoms): 72 s on 16 vCPUs (AMD EPYC).", "PBEsol force constants in VASP (72 atoms): 330 s on 16 vCPUs (AMD EPYC)."]}